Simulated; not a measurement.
{"formula": "NH4Br", "space_group": "P4/nmm", "property": "electric field gradients and quadrupole couplings", "method": {"name": "r²SCAN+rVV10", "program": "dft", "known_error": "In our tests on 74 crystals, 83 quadrupole couplings of various elements lay typically 10% from the measured ones, and within 25% four times in five, though small ones can be far off."}, "notes": ["The gradients are for atoms at rest. Vzz is the tensor's principal value of largest size. A coupling is the size of eQVzz/h, for the isotope's tabulated quadrupole moment Q (Stone, IAEA, INDC(NDS)-0833, 2021).", "Our tests had no ²H, and no ¹⁴N in a molecule. Where water or a CH₃, NH₃ or NH₄ group turns, a measured coupling is an average, and can be far smaller.", "The remaining notes are on the crystal's structure and ground state.", "In a crystal of molecules, the gap in r²SCAN+rVV10 was typically 35 to 45% narrower than by G₀W₀ in our tests."], "values": {"sites": {"N": {"Vzz_1e21_V_per_m2": -0.007, "asymmetry": 0.0, "isotope": "14N", "quadrupole_coupling_size_MHz": 0.0036, "highest_NQR_line_MHz": 0.0027}, "H": {"Vzz_1e21_V_per_m2": 2.83, "asymmetry": 0.0, "isotope": "2H", "quadrupole_coupling_size_MHz": 0.196, "highest_NQR_line_MHz": 0.147}, "Br": {"Vzz_1e21_V_per_m2": -0.91, "asymmetry": 0.0, "Vzz_axis": "along c", "isotope": "79Br", "quadrupole_coupling_size_MHz": 6.76, "highest_NQR_line_MHz": 3.38}}}, "structure": {"origin_choice": 2, "cell": {"a": 5.664, "c": 4.016}, "sites": [["N", "2a", 0.75, 0.25, 0], ["H", "8i", 0.25, 0.601, 0.1482], ["Br", "2c", 0.25, 0.25, 0.4785]], "relaxed_in": "r²SCAN+rVV10", "starting_structure": "a calculated one from the Materials Project"}, "ground_state": {"method": "r²SCAN+rVV10", "program": "dft", "energy_above_hull_meV_per_atom": 0, "magnetic_order": "none"}, "notes_on_the_results": {"notes": ["By Löwdin's projections, Br's p orbital along the axis of Vzz holds 1.91 electrons, and the two across it 1.89 each on average. These counts move charge from anions to cations, so they compare only between sites with like neighbours, and to about 0.03 electron. In our tests an imbalance of under 0.2 electron followed the gradient poorly."]}, "run_times": {"this_property": ["r²SCAN+rVV10 single point with electric field gradients (12 atoms, 300 k-points): 11 s on 4 vCPUs (Intel Xeon).", "r²SCAN+rVV10 single point (12 atoms, 300 k-points): 5 s on 4 vCPUs (AMD EPYC).", "Together these used 64 vCPU-seconds."]}}